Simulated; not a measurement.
{"formula": "SmZrF7", "space_group": "P2_1", "property": "infrared spectrum", "method": {"name": "r²SCAN, from the harmonic vibrations at Γ and the Born charges", "program": "our DFT code", "known_error": "In our tests of r²SCAN on 200 measured infrared and Raman lines of 41 crystals, half of the frequencies were within 1.6% and nine in ten within 7%, soft ones worst, but no intensity was compared with a measurement; none of those tests used our PAW files with 4f in the core."}, "notes": ["By symmetry, the optical modes are 26A + 25B, seen in both Raman and infrared spectra.", "Only a few kinds of bond are examined in naming a mode's motion, so it may also stretch others.", "The lines are at their harmonic, transverse frequencies. Stability away from Γ wasn't calculated. Intensities are areas, averaged over directions and for a mole of the formula as it's written. A relative one has the largest as 100. Brackets give the direction of the field that is absorbed. Only the main shares of the kinetic energy are given.", "The remaining notes are on the crystal's structure and ground state.", "Sm is calculated as trivalent, with its 4f electrons held in the core, so their moment and levels are left out. Its PAW file is pslibrary's, regenerated with an added f projector that was set by agreement with VASP.", "Sm's empty 4f level may really lie below the conduction band, and narrow the gap.", "The gap in r²SCAN is usually too narrow, unless a real 4f level lies inside it."], "caution": "The crystal's structure or ground state is in some doubt; see the notes after the results.", "structure": {"cell": {"a": 6.164, "b": 5.81, "c": 8.331, "beta": 102.7}, "sites": [["Sm", "2a", 0.155, 0, 0.1873], ["Zr", "2a", 0.3128, 0.9908, 0.7249], ["F", "2a", 0.0666, 0.2231, 0.711], ["F", "2a", 0.0526, 0.3098, 0.0247], ["F", "2a", 0.1014, 0.7215, 0.7088], ["F", "2a", 0.2637, -0.0015, 0.4786], ["F", "2a", 0.3579, 0.9856, 0.9715], ["F", "2a", 0.4484, 0.2519, 0.2676], ["F", "2a", 0.4418, 0.728, 0.2551]], "relaxed_in": "r²SCAN", "starting_structure": "a measured one from the Crystallography Open Database"}, "values": {"infrared_active_lines": 51, "strongest_line_cm-1": 493, "its_intensity_km_per_mol": 778, "total_intensity_km_per_mol": 3537, "highest_polar_longitudinal_frequency_cm-1": 635, "lines": [{"frequency_cm-1": 33, "symmetry": "A (∥ b)", "relative_intensity": 0, "raman_active": true, "kinetic_energy": "F 97%"}, {"frequency_cm-1": 36, "symmetry": "B (⊥ b)", "relative_intensity": 0, "raman_active": true, "kinetic_energy": "F 96%"}, {"frequency_cm-1": 58, "symmetry": "A (∥ b)", "relative_intensity": 0, "raman_active": true, "kinetic_energy": "F 41%, Sm 33%, Zr 26%"}, {"frequency_cm-1": 68, "symmetry": "A (∥ b)", "relative_intensity": 0, "raman_active": true, "kinetic_energy": "F 75%, Sm 21%"}, {"frequency_cm-1": 71, "symmetry": "B (⊥ b)", "relative_intensity": 0, "raman_active": true, "kinetic_energy": "F 61%, Zr 24%"}, {"frequency_cm-1": 80, "symmetry": "B (⊥ b)", "relative_intensity": 0, "raman_active": true, "kinetic_energy": "F 94%"}, {"frequency_cm-1": 108, "symmetry": "A (∥ b)", "relative_intensity": 0, "raman_active": true, "kinetic_energy": "F 64%, Sm 20%, Zr 16%"}, {"frequency_cm-1": 111, "symmetry": "A (∥ b)", "relative_intensity": 0, "raman_active": true, "kinetic_energy": "F 86%"}, {"frequency_cm-1": 127, "symmetry": "B (⊥ b)", "relative_intensity": 1, "raman_active": true, "kinetic_energy": "F 84%"}, {"frequency_cm-1": 131, "symmetry": "A (∥ b)", "relative_intensity": 4, "raman_active": true, "kinetic_energy": "F 66%, Sm 22%"}, {"frequency_cm-1": 134, "symmetry": "B (⊥ b)", "relative_intensity": 0, "raman_active": true, "kinetic_energy": "F 65%, Sm 29%"}, {"frequency_cm-1": 139, "symmetry": "A (∥ b)", "relative_intensity": 1, "raman_active": true, "kinetic_energy": "F 96%"}, {"frequency_cm-1": 146, "symmetry": "B (⊥ b)", "relative_intensity": 3, "raman_active": true, "kinetic_energy": "F 87%"}, {"frequency_cm-1": 151, "symmetry": "A (∥ b)", "relative_intensity": 0, "raman_active": true, "kinetic_energy": "F 76%, Sm 16%"}, {"frequency_cm-1": 155, "symmetry": "B (⊥ b)", "relative_intensity": 4, "raman_active": true, "kinetic_energy": "F 76%"}, {"frequency_cm-1": 156, "symmetry": "A (∥ b)", "relative_intensity": 11, "raman_active": true, "kinetic_energy": "F 55%, Sm 26%, Zr 19%"}, {"frequency_cm-1": 163, "symmetry": "A (∥ b)", "relative_intensity": 2, "raman_active": true, "kinetic_energy": "F 96%"}, {"frequency_cm-1": 163, "symmetry": "B (⊥ b)", "relative_intensity": 9, "raman_active": true, "kinetic_energy": "F 70%, Sm 21%"}, {"frequency_cm-1": 168, "symmetry": "B (⊥ b)", "relative_intensity": 21, "raman_active": true, "kinetic_energy": "F 77%, Sm 22%"}, {"frequency_cm-1": 172, "symmetry": "A (∥ b)", "relative_intensity": 7, "raman_active": true, "kinetic_energy": "F 80%"}, {"frequency_cm-1": 173, "symmetry": "B (⊥ b)", "relative_intensity": 18, "raman_active": true, "kinetic_energy": "F 72%, Sm 20%"}, {"frequency_cm-1": 180, "symmetry": "A (∥ b)", "relative_intensity": 0, "raman_active": true, "kinetic_energy": "F 81%, Zr 18%"}, {"frequency_cm-1": 188, "symmetry": "A (∥ b)", "relative_intensity": 3, "raman_active": true, "kinetic_energy": "F 74%, Sm 25%"}, {"frequency_cm-1": 192, "symmetry": "B (⊥ b)", "relative_intensity": 12, "raman_active": true, "kinetic_energy": "F 78%, Sm 22%"}, {"frequency_cm-1": 203, "symmetry": "B (⊥ b)", "relative_intensity": 1, "raman_active": true, "kinetic_energy": "F 95%"}, {"frequency_cm-1": 220, "symmetry": "A (∥ b)", "relative_intensity": 0, "raman_active": true, "kinetic_energy": "F 79%"}, {"frequency_cm-1": 227, "symmetry": "B (⊥ b)", "relative_intensity": 7, "raman_active": true, "kinetic_energy": "F 70%, Zr 26%"}, {"frequency_cm-1": 237, "symmetry": "A (∥ b)", "relative_intensity": 2, "raman_active": true, "kinetic_energy": "F 65%, Zr 28%"}, {"frequency_cm-1": 242, "symmetry": "B (⊥ b)", "relative_intensity": 0, "raman_active": true, "kinetic_energy": "F 61%, Zr 22%, Sm 17%"}, {"frequency_cm-1": 246, "symmetry": "B (⊥ b)", "relative_intensity": 0, "raman_active": true, "kinetic_energy": "F 63%, Zr 21%, Sm 15%"}, {"frequency_cm-1": 254, "symmetry": "A (∥ b)", "relative_intensity": 0, "raman_active": true, "kinetic_energy": "F 70%, Sm 18%"}, {"frequency_cm-1": 256, "symmetry": "B (⊥ b)", "relative_intensity": 1, "raman_active": true, "kinetic_energy": "F 79%"}, {"frequency_cm-1": 268, "symmetry": "A (∥ b)", "relative_intensity": 0, "raman_active": true, "kinetic_energy": "F 80%"}, {"frequency_cm-1": 271, "symmetry": "B (⊥ b)", "relative_intensity": 0, "raman_active": true, "kinetic_energy": "F 77%"}, {"frequency_cm-1": 276, "symmetry": "A (∥ b)", "relative_intensity": 0, "raman_active": true, "kinetic_energy": "F 95%"}, {"frequency_cm-1": 290, "symmetry": "A (∥ b)", "relative_intensity": 0, "raman_active": true, "kinetic_energy": "F 69%, Sm 19%"}, {"frequency_cm-1": 296, "symmetry": "B (⊥ b)", "relative_intensity": 0, "raman_active": true, "kinetic_energy": "F 99%"}, {"frequency_cm-1": 414, "symmetry": "A (∥ b)", "relative_intensity": 15, "raman_active": true, "kinetic_energy": "F 96%"}, {"frequency_cm-1": 440, "symmetry": "B (⊥ b)", "relative_intensity": 11, "raman_active": true, "kinetic_energy": "F 96%"}, {"frequency_cm-1": 464, "symmetry": "A (∥ b)", "relative_intensity": 18, "raman_active": true, "kinetic_energy": "F 94%", "motion": "stretches Zr–F"}, {"frequency_cm-1": 470, "symmetry": "A (∥ b)", "relative_intensity": 62, "raman_active": true, "kinetic_energy": "F 85%", "motion": "stretches Zr–F"}, {"frequency_cm-1": 471, "symmetry": "B (⊥ b)", "relative_intensity": 32, "raman_active": true, "kinetic_energy": "F 78%, Zr 22%", "motion": "stretches Zr–F"}, {"frequency_cm-1": 476, "symmetry": "B (⊥ b)", "relative_intensity": 22, "raman_active": true, "kinetic_energy": "F 95%", "motion": "stretches Zr–F"}, {"frequency_cm-1": 479, "symmetry": "A (∥ b)", "relative_intensity": 2, "raman_active": true, "kinetic_energy": "F 93%", "motion": "stretches Zr–F"}, {"frequency_cm-1": 484, "symmetry": "B (⊥ b)", "relative_intensity": 55, "raman_active": true, "kinetic_energy": "F 82%, Zr 18%", "motion": "stretches Zr–F"}, {"frequency_cm-1": 490, "symmetry": "A (∥ b)", "relative_intensity": 21, "raman_active": true, "kinetic_energy": "F 81%, Zr 19%", "motion": "stretches Zr–F"}, {"frequency_cm-1": 493, "symmetry": "B (⊥ b)", "relative_intensity": 100, "raman_active": true, "kinetic_energy": "F 77%, Zr 23%", "motion": "stretches Zr–F"}, {"frequency_cm-1": 506, "symmetry": "A (∥ b)", "relative_intensity": 0, "raman_active": true, "kinetic_energy": "F 71%, Zr 29%", "motion": "stretches Zr–F"}, {"frequency_cm-1": 580, "symmetry": "B (⊥ b)", "relative_intensity": 0, "raman_active": true, "kinetic_energy": "F 99%", "motion": "stretches Zr–F"}, {"frequency_cm-1": 616, "symmetry": "B (⊥ b)", "relative_intensity": 0, "raman_active": true, "kinetic_energy": "F 100%", "motion": "stretches Zr–F"}, {"frequency_cm-1": 633, "symmetry": "A (∥ b)", "relative_intensity": 0, "raman_active": true, "kinetic_energy": "F 100%", "motion": "stretches Zr–F"}]}, "ground_state": {"method": "r²SCAN", "program": "our DFT code", "energy_above_hull_meV_per_atom": 27, "magnetic_order_without_4f_moments": "none"}, "notes_on_the_results": {"notes": ["The Born charges, as means over directions and each element's atoms, are 4.07 for Sm, 4.76 for Zr and −1.26 for F. A line's dipole needn't follow from the mean Born charges, since their principal values run from −2.68 to −0.61 for F.", "The remaining notes are on the crystal's structure and ground state.", "Another structure of this formula, one from the Materials Project in space group P2_1/c, lies 5 meV per atom below the crystal."]}, "run_times": {"this_property": ["Our DFT code, r²SCAN DFPT Γ-point phonons, permittivity and Born charges with their ground state (18 atoms, 36 k-points): 78 s on one H100 GPU."]}}